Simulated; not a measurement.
{"title": "Selective deposition: binding and first reactions of Si(nPr)(OMe)₃ [trimethoxy(propyl)silane] on amorphous Si₃N₄ with 4.3 NH₂ and 4.3 NH per nm²", "notation": "A star marks what is bound to the surface. nPr is propyl and OMe is methoxo.", "series": [{"series": "Selective deposition: Si(nPr)(OMe)₃ [trimethoxy(propyl)silane] on each surface", "what_changes": "the surface"}, {"series": "Selective deposition: each inhibitor on amorphous Si₃N₄ with 4.3 NH₂ and 4.3 NH per nm²", "what_changes": "the inhibitor"}], "method": {"slab": "The slab was cut from a glass that learned NEP potentials quenched from the melt, and that r²SCAN+rVV10 relaxed to zero stress. Its lower part is held, and the cut bonds there are capped with H. The learned PET-MAD-S 1.6 annealed both the glass and the slab's top, and r²SCAN+rVV10 then chose among several forms. For this record DFT relaxed all but the 39 held atoms of the slab's 105 (Si₃₁N₄₆H₂₈), in a periodic cell of 10.73 by 10.87 Å at 87° (1.16 nm²) that is 32.5 Å high.", "dft": "Plane-wave PAW DFT, with a cutoff of 540 eV (around which the plane waves fade out), the Γ point alone, Gaussian smearing of 0.01 eV and a dipole correction. Each gas is one molecule in a box, at the same cutoff. Structures were converged on r²SCAN+rVV10's own forces, to 0.03 eV/Å unless a doubt says otherwise, by our optimiser, in which a learned potential only chooses the next point. Each energy is then a single point with a search for lower electronic states, magnetic ones included. The values in HSE06-D3(BJ), optB88-vdW, rev-vdW-DF2 and ωB97M-V are such single points on r²SCAN+rVV10's structures, and not those methods' own minima or saddles.", "search_for_poses": "Poses of the whole molecule were proposed by the learned potential PET-MAD-S 1.6.0 and another learned potential, from 240 starts and by brief heating. DFT relaxed 6 of the lowest. The bound state is the lowest that stayed whole, of those and of the reactions' own starts, and a lower one may exist.", "search_for_reactions": "The sorts of reaction were chosen by rule, from the molecule's groups and the face's sites. Each was searched with the potential PET-MAD (PET-MAD-S 1.6, learned from r²SCAN without spin), with D3(BJ) added, from many docked starts at a few sites of each kind and from the lowest poses, by climbing from half-made bonds and by driving them. A second search with a learned potential proposed further paths. DFT followed the likeliest paths of the likeliest sorts, going by their tops and by how firmly their products are held. A product is its own path's, and a lower one may lie at another site. A saddle has a negative curvature in DFT, and was followed down on both sides. No barrier was searched for between the gas, the bound state and a path's own start, unless its outcome or doubts say so. A lower path, or another reaction altogether, may exist.", "warnings": "The optimiser's points go through the program's interface for dynamics, which can warn of a trajectory's energy whenever the search jumps to an unrelated structure. A real change of electronic state at a given structure shows against its single point, and is then listed as a doubt.", "states": "All of these are r²SCAN+rVV10's, unless a key names another method. An atom's number is its place in the cell, and a bonded neighbour is any atom within about 1.3 times the sum of the covalent radii, which at a saddle can be a mere contact. Energies count from the surface before the step, with any arriving gas far away. An imaginary wavenumber is from DFT's curvature along a direction that the optimiser's model gave, so its size is a lower limit. A slab's gap and edges are those of the whole thin slab at its k-points, surface states and underside included, so they aren't the material's own. Where a molecule has no bound empty level, its LUMO is a state of its box. The dipole is the whole cell's, and is positive where its positive end is on top. Lists of vibrations hold the other atoms still, and so can give a smaller imaginary one. Positions are those of the molecule and the atoms that hold it, with the vacuum along +z."}, "known_errors": ["This method's transition states missed our check against measurements: r²SCAN+rVV10 put 18 of 19, mostly of small molecules on silicon and metals, lower against the gas than experiments do, and was off by 0.38 eV on average (76% of their mean size, or 3.7 decades in a rate at 250 °C), and rev-vdW-DF2 by 0.30 eV (59%). A second check judged r²SCAN+rVV10's mean errors by pass marks that we fixed beforehand. Its measurements are mostly of small molecules, and its desorptions mostly of weakly bound ones, near 200 K. The 55 free-energy barriers to desorption from metals were 22% off, mostly too high, which passes, but is no better than guessing one value for all (rev-vdW-DF2 was 30% off, mostly too low, and misses). Without Au and Ag r²SCAN+rVV10's error is 32%, which would miss. The 31 on bare oxides and graphite were 18% off, which passes (rev-vdW-DF2 was 29% off, and misses). The 20 prefactors of desorption were 1.5 decades off, mostly too high, which only just passes, but is no better than guessing one value for all. The 16 free-energy barriers to a first reaction on metals were 26% off, mostly too low, which misses (rev-vdW-DF2 was 26% off, mostly too low, and misses). The 14 free-energy barriers to a layer's decomposition on metals were 51% off, mostly too high, which misses, and is no better than guessing one value for all (rev-vdW-DF2 was 50% off, and misses). The worst was four times too high, in a perfect layer that left its fragments no free site, and 3 more layers gave no value. The 10 chances that a precursor reacts at a collision were 4.2 decades off, too high in 8, which misses, and is no better than guessing one value for all (rev-vdW-DF2 was 4.0 decades off, too high in 8, and misses). About half of those references are our estimates from the dose that saturates a face, whereas the calculation is for its best site. The 12 chances that H₂ or CH₄ reacts at a collision with a metal were 1.6 decades off, too high in 12, which passes (rev-vdW-DF2 was 1.0 decades off, too high in 10, and passes). The 43 full layers' densities were 27% off, which misses. On metals the outcome was right for 42 of 43 molecules that react on heating, and 18 of 27 that leave whole, which misses. Another 5 of its slowest cases hadn't ended. No rate was checked for a precursor of Mo, Ru or Hf, on a native oxide, or for any precursor on a layer.", "In r²SCAN+rVV10, 39 bound states moved by 0.02 eV on average (1% of the binding), and by 0.2 eV at most. The tops of 34 fastest reactions moved by 0.11 eV (11% of the barrier): four were lower by 0.1 to 0.5 eV, and three were higher, the worst by 0.8 and 1.2 eV. Once a slower reaction's top fell by 0.5 eV, which made it the fastest. Both searches share their potentials and their rules for sites, so they can miss the same path.", "Outside the rates, energies are electronic ones, extrapolated to no smearing, with no zero-point, thermal or entropy terms and no spin–orbit coupling. They hold for this slab and coverage, and the slab's size wasn't varied for this case.", "The face is one ideal slab, without steps, defects or impurities other than any that its description names, and it carries one such molecule in each cell.", "These are calculated steps on ideal slabs, and no forecast of whether or where a film grows, even where the methods agree. A rule that we built on such steps called 22 of 50 published cases of selective deposition rightly (44%), where always saying “no selectivity” gets 25.", "The Si₃N₄ slab isn't in its lowest form. The values here count from the slab as it was prepared, unless they say otherwise."], "doubts": ["This is one patch of 1.2 nm² of one glass, whose sites differ from each other and from other patches'. Its top has tetrahedra that share an edge, which may be unusually reactive."], "binding": {"value": {"quantity": "adsorption energy, which is negative where it binds. With its sign turned it's the barrier to desorption, if none lies in the way of adsorption", "eV": {"r²SCAN+rVV10": -0.92, "HSE06-D3(BJ)": -0.98, "optB88-vdW": -1.1, "rev-vdW-DF2": -0.81, "ωB97M-V": -1.02}, "agreement": "The slab's 5 methods with dispersion agree on the sign, and span 0.29 eV, or 32% of r²SCAN+rVV10's value."}, "relaxed_poses_above_the_lowest_in_r²SCAN+rVV10_eV": "0.00, 0.06, 0.07, 0.10, 0.10, 0.11. These are the relaxations' own energies, before any search for a lower magnetic state.", "held_by": "3 hydrogen bonds between its O and the face's H", "shortest_distances_Å": {"its O to the face's H": 2.13}, "states": {"the surface alone": {"bonded_neighbours_Å": {"H87": "N68 1.01", "H88": "N67 1.01"}, "bader_charges_e": {"H87": 0.39, "H88": 0.45}, "gap_eV": {"r²SCAN+rVV10": 3.77, "HSE06-D3(BJ)": 4.4}, "band_edges_from_the_vacuum_eV": {"r²SCAN+rVV10": {"highest_filled": -4.53, "lowest_empty": -0.76}, "HSE06-D3(BJ)": {"highest_filled": -5.15, "lowest_empty": -0.75}}, "dipole_e_Å": 0.48}, "the free molecule": {"bonded_neighbours_Å": {"Si106": "O128 1.63, O123 1.63, O118 1.64, C109 1.85", "O118": "C117 1.42, Si106 1.64", "O128": "C127 1.42, Si106 1.63"}, "bader_charges_e": {"Si106": 3.23, "O118": -1.42, "O128": -1.42}, "homo_lumo_gap_eV": {"r²SCAN+rVV10": 6.5, "HSE06-D3(BJ)": 6.95}}, "the bound molecule": {"bonded_neighbours_Å": {"H87": "N68 1.01", "H88": "N67 1.02", "Si106": "O128 1.63, O123 1.64, O118 1.64, C109 1.85", "O118": "C117 1.42, Si106 1.64", "O128": "C127 1.42, Si106 1.63"}, "bader_charges_e": {"H87": 0.43, "H88": 0.43, "Si106": 3.22, "O118": -1.42, "O128": -1.42, "sum over the atoms from the gas": -0.01}, "gap_eV": {"r²SCAN+rVV10": 3.65, "HSE06-D3(BJ)": 4.17}, "dipole_e_Å": 0.66}}, "vibrations": {"method": "r²SCAN+rVV10, harmonic, with imaginary wavenumbers written as negative", "moving_atoms": "C6H18O3Si", "zero_point_energy_less_the_reactants_eV": 0.06, "wavenumbers_per_cm": [3401, 3379, 3097, 3084, 3080, 3078, 3063, 3060, 3052, 3044, 3042, 3032, 3004, 2993, 2989, 2988, 2985, 2976, 1507, 1503, 1501, 1500, 1499, 1495, 1493, 1489, 1484, 1478, 1477, 1474, 1432, 1404, 1364, 1331, 1248, 1217, 1215, 1207, 1205, 1186, 1183, 1182, 1128, 1103, 1088, 1079, 1075, 1041, 1024, 1017, 896, 846, 824, 803, 765, 709, 684, 615, 613, 459, 389, 388, 331, 305, 270, 233, 194, 169, 165, 152, 139, 138, 134, 125, 102, 94, 82, 73, 68, 66, 58, 45, 33, 24]}, "positions_Å": "N67 5.28 9.28 12.63; N68 7.98 11.25 12.90; H87 7.77 10.68 13.71; H88 5.36 9.13 13.63; Si106 6.32 9.94 16.80; C107 4.48 12.80 16.36; C108 5.81 12.76 17.11; C109 6.04 11.44 17.85; H110 4.29 13.78 15.91; H111 4.45 12.05 15.56; H112 3.66 12.59 17.04; H113 6.62 12.94 16.40; H114 5.83 13.59 17.83; H115 6.91 11.52 18.50; H116 5.20 11.23 18.52; C117 8.90 10.40 16.14; O118 7.56 10.10 15.75; H119 8.99 11.47 16.37; H120 9.56 10.15 15.30; H121 9.20 9.82 17.01; C122 6.79 7.39 17.49; O123 6.58 8.74 17.88; H124 6.77 6.77 18.39; H125 6.01 7.04 16.80; H126 7.77 7.27 17.00; C127 3.85 9.03 16.10; O128 5.14 9.53 15.75; H129 3.10 9.81 15.95; H130 3.62 8.19 15.45; H131 3.83 8.69 17.14"}, "reactions": [{"sort": "exchange of its OMe with the face's N–H", "equation": "N–H* + Si(nPr)(OMe)₃ → N–Si(nPr)(OMe)₂* + MeOH", "reacting_bonds": {"where_the_path's_search_began": "at an NH₂ bonded to one Si, with that group's own hydrogen", "bonds_to_form": ["H102–O118", "Si106–N100"], "bonds_to_break": ["N100–H102", "Si106–O118"]}, "outcome": "One saddle was found on the path. At the path's start the molecule had already made a five-fold adduct with the face. Driven back in DFT, that crossed a saddle at about -0.40 eV in r²SCAN+rVV10, which isn't clearly above the rest of the path.", "values": [{"quantity": "barrier, from the bound molecule to the highest saddle", "eV": {"r²SCAN+rVV10": 1.37, "HSE06-D3(BJ)": 1.37, "optB88-vdW": 1.34, "rev-vdW-DF2": 1.28, "ωB97M-V": 1.48}, "agreement": "The slab's 5 methods with dispersion span 0.20 eV, or 15% of r²SCAN+rVV10's value."}, {"quantity": "energy of the highest saddle, from the reactants apart", "eV": {"r²SCAN+rVV10": 0.45, "HSE06-D3(BJ)": 0.4, "optB88-vdW": 0.24, "rev-vdW-DF2": 0.47, "ωB97M-V": 0.47}, "agreement": "The slab's 5 methods with dispersion agree on the sign, and span 0.23 eV, or 51% of r²SCAN+rVV10's value."}, {"quantity": "reaction energy with all the products on the surface, from the reactants apart", "eV": {"r²SCAN+rVV10": -0.67, "HSE06-D3(BJ)": -0.83, "optB88-vdW": -0.83, "rev-vdW-DF2": -0.56, "ωB97M-V": -0.75}, "agreement": "The slab's 5 methods with dispersion agree on the sign, and span 0.27 eV, or 40% of r²SCAN+rVV10's value."}, {"quantity": "reaction energy with the by-product in the gas, from the reactants apart", "eV": {"r²SCAN+rVV10": -0.14, "HSE06-D3(BJ)": -0.33, "optB88-vdW": -0.25, "rev-vdW-DF2": -0.08, "ωB97M-V": -0.2}, "agreement": "The slab's 5 methods with dispersion agree on the sign, and span 0.25 eV, or 179% of r²SCAN+rVV10's value."}, {"quantity": "desorption energy of the by-product, which includes the surface's relaxation afterwards, with no barrier searched for", "eV": {"r²SCAN+rVV10": 0.53, "HSE06-D3(BJ)": 0.5, "optB88-vdW": 0.59, "rev-vdW-DF2": 0.48, "ωB97M-V": 0.55}, "agreement": "The slab's 5 methods with dispersion agree on the sign, and span 0.11 eV, or 21% of r²SCAN+rVV10's value."}], "states": [{"state": "the path's start", "is": "a minimum", "energy_eV": -0.39, "lengths_Å": {"H102–O118": 2.53, "Si106–N100": 2.12, "N100–H102": 1.01, "Si106–O118": 1.7}, "bonded_neighbours_Å": {"N100": "H102 1.01, H101 1.02, Si64 1.80, Si106 2.12", "H102": "N100 1.01", "Si106": "O128 1.68, O123 1.70, O118 1.70, C109 1.89, N100 2.12", "O118": "C117 1.42, Si106 1.70"}, "bader_charges_e": {"N100": -1.55, "H102": 0.38, "Si106": 3.2, "O118": -1.4, "sum over the atoms from the gas": -0.05}, "gap_eV": {"r²SCAN+rVV10": 3.93, "HSE06-D3(BJ)": 4.63}, "dipole_e_Å": 0.19}, {"state": "the saddle", "is": "a saddle", "energy_eV": 0.45, "lengths_Å": {"H102–O118": 1.56, "Si106–N100": 1.83, "N100–H102": 1.06, "Si106–O118": 2.54}, "angles_deg": {"N100–H102–O118": 135, "Si106–O118–H102": 58, "H102–N100–Si106": 93, "O118–Si106–N100": 65}, "imaginary_wavenumber_per_cm": 123, "bonded_neighbours_Å": {"N100": "H101 1.02, H102 1.06, Si106 1.83, Si64 1.83", "H102": "N100 1.06", "Si106": "O123 1.62, O128 1.65, N100 1.83, C109 1.86", "O118": "C117 1.39"}, "bader_charges_e": {"N100": -1.78, "H102": 0.52, "Si106": 3.17, "O118": -1.24}, "gap_eV": {"r²SCAN+rVV10": 3.9, "HSE06-D3(BJ)": 4.51}, "dipole_e_Å": 0.44}, {"state": "the path's end", "is": "a minimum", "energy_eV": -0.67, "lengths_Å": {"H102–O118": 0.97, "Si106–N100": 1.71, "N100–H102": 3.28, "Si106–O118": 4.0}, "bonded_neighbours_Å": {"N100": "H101 1.02, Si106 1.71, Si64 1.71", "H102": "O118 0.97", "Si106": "O123 1.64, O128 1.64, N100 1.71, C109 1.86", "O118": "H102 0.97, C117 1.42"}, "bader_charges_e": {"N100": -2.03, "H102": 0.58, "Si106": 3.2, "O118": -1.15}, "gap_eV": {"r²SCAN+rVV10": 4.02, "HSE06-D3(BJ)": 4.73}, "dipole_e_Å": 0.28}, {"state": "the surface after the step", "is": "a minimum", "lengths_Å": {"Si106–N100": 1.7}, "bonded_neighbours_Å": {"N100": "H101 1.02, Si106 1.70, Si64 1.71", "Si106": "O128 1.64, O123 1.64, N100 1.70, C109 1.86"}, "bader_charges_e": {"N100": -2.04, "Si106": 3.2}, "gap_eV": {"r²SCAN+rVV10": 3.93, "HSE06-D3(BJ)": 4.61}, "band_edges_from_the_vacuum_eV": {"r²SCAN+rVV10": {"highest_filled": -4.77, "lowest_empty": -0.84}, "HSE06-D3(BJ)": {"highest_filled": -5.39, "lowest_empty": -0.78}}, "dipole_e_Å": 0.33}, {"state": "the leaving gas", "is": "a molecule of CH₄O", "lengths_Å": {"H102–O118": 0.96}, "bonded_neighbours_Å": {"H102": "O118 0.96", "O118": "H102 0.96, C117 1.42"}, "bader_charges_e": {"H102": 0.56, "O118": -1.11}, "homo_lumo_gap_eV": {"r²SCAN+rVV10": 6.42, "HSE06-D3(BJ)": 7.07}}], "vibrations_at_its_top": {"method": "r²SCAN+rVV10, harmonic, with imaginary wavenumbers written as negative", "moving_atoms": "C6H20NO3Si", "zero_point_energy_less_the_reactants_eV": 0.04, "wavenumbers_per_cm": [3440, 3112, 3100, 3087, 3087, 3084, 3083, 3063, 3037, 3029, 3010, 3009, 2999, 2995, 2984, 2977, 2915, 2910, 2871, 2730, 1497, 1496, 1492, 1491, 1489, 1488, 1486, 1484, 1481, 1479, 1473, 1472, 1461, 1434, 1394, 1358, 1355, 1334, 1241, 1228, 1211, 1205, 1204, 1186, 1185, 1178, 1175, 1134, 1130, 1105, 1087, 1072, 1068, 1045, 1011, 903, 835, 826, 812, 790, 750, 720, 696, 647, 562, 531, 420, 399, 358, 346, 304, 275, 261, 248, 227, 217, 194, 178, 163, 153, 144, 140, 122, 109, 107, 92, 82, 79, 67, 47, 33, 23, -146]}, "positions_Å": {"the saddle": "Si64 7.96 7.47 12.48; N100 7.00 7.32 14.03; H101 6.41 6.49 13.95; H102 6.43 8.18 14.25; Si106 7.82 7.34 15.66; C107 4.16 7.10 17.74; C108 5.16 7.09 16.59; C109 6.58 7.45 17.04; H110 3.16 6.85 17.40; H111 4.45 6.38 18.51; H112 4.12 8.09 18.21; H113 5.15 6.10 16.12; H114 4.83 7.80 15.83; H115 6.59 8.45 17.48; H116 6.90 6.75 17.83; C117 6.03 10.48 15.73; O118 6.72 9.53 14.98; H119 5.41 10.04 16.53; H120 5.33 11.07 15.10; H121 6.71 11.20 16.21; C122 9.38 9.56 16.08; O123 9.20 8.19 15.76; H124 9.31 10.17 15.18; H125 8.63 9.90 16.80; H126 10.37 9.67 16.52; C127 9.24 5.24 16.56; O128 8.35 5.77 15.60; H129 10.27 5.53 16.33; H130 9.00 5.58 17.57; H131 9.16 4.15 16.53", "the surface after the step": "Si64 7.90 7.49 12.57; N100 6.96 7.51 14.00; H101 6.15 8.12 13.96; Si106 7.12 6.85 15.56; C107 3.06 7.38 16.64; C108 4.30 6.85 15.93; C109 5.61 7.40 16.52; H110 2.16 6.90 16.25; H111 3.11 7.18 17.71; H112 2.97 8.46 16.50; H113 4.32 5.76 15.98; H114 4.23 7.09 14.86; H115 5.58 8.50 16.53; H116 5.70 7.10 17.57; C122 8.98 8.60 16.38; O123 8.53 7.26 16.29; H124 9.06 9.06 15.39; H125 8.32 9.21 17.02; H126 9.98 8.60 16.83; C127 7.63 4.44 16.59; O128 7.18 5.21 15.48; H129 8.72 4.50 16.68; H130 7.18 4.79 17.52; H131 7.34 3.40 16.42"}}], "rates": {"about": "Rates are by transition-state theory, from each named method's energies on r²SCAN+rVV10's structures, with a value for each temperature. The spread is the range of the methods' logarithms. rev-vdW-DF2 and optB88-vdW are close kin, so their agreement shows little. Gases are ideal, with their translation, rigid rotation, symmetry number and spin. Calculated vibrations are r²SCAN+rVV10's harmonic ones, of the whole molecule and of the surface's light atoms that it engages. A small imaginary one counts as real, and any under 50 cm⁻¹ is raised to that. Every site is taken to cover 0.2 nm², to match the calculated one, to ignore its neighbours and to trap each molecule that strikes it while it's empty. Desorption follows from that by detailed balance. “At once” marks a constant over kT/h, about 10¹³ s⁻¹, where this theory fails and no spread is given. A reaction's rate is how fast an unreacted site is converted for good, if that were its only reaction. A product can fall back until its by-product leaves, or until a further step uses it up, which is assumed to take a second. Only the time that a site spends unreacted is counted, so a rate can exceed that step's. The rate includes the wait for a molecule, so it can't exceed the collisions, and methods that all reach that limit may still differ on the barrier. Tunnelling, other conformers and a weakly bound molecule's free gliding are left out, so the spread isn't the whole error. These are single steps on an ideal face, and not rates of growth.", "celsius": [150, 250, 350, 450], "gas_pressure_Pa": 10, "log10_collisions_with_a_site_per_second": [4.3, 4.3, 4.2, 4.2], "the_whole_molecule": {"vibrations": "calculated", "entropy_of_adsorption_J_per_mol_K_at_250_C_and_1_bar": -221, "desorption": {"log10_prefactor_per_second_at_250_C": 19.6, "arrhenius_activation_energy_eV_at_250_C": {"r²SCAN+rVV10": 0.8, "rev-vdW-DF2": 0.69, "optB88-vdW": 0.98, "HSE06-D3(BJ)": 0.86, "ωB97M-V": 0.9}, "log10_rate_constant_per_second": {"r²SCAN+rVV10": [10.0, 11.8, 13.1, "at once"], "rev-vdW-DF2": [11.3, 12.9, "at once", "at once"], "optB88-vdW": [7.8, 10.1, 11.6, 12.7], "HSE06-D3(BJ)": [9.3, 11.3, 12.6, "at once"], "ωB97M-V": [8.8, 10.9, 12.3, "at once"], "spread": [3.5, 2.8, null, null]}}, "log10_share_of_sites_taken_if_it_did_not_react": {"r²SCAN+rVV10": [-5.7, -7.6, -8.9, -9.8], "rev-vdW-DF2": [-7.0, -8.6, -9.7, -10.5], "optB88-vdW": [-3.5, -5.8, -7.4, -8.5], "HSE06-D3(BJ)": [-5.0, -7.0, -8.4, -9.3], "ωB97M-V": [-4.5, -6.7, -8.1, -9.1], "spread": [3.5, 2.8, 2.3, 2.0]}}, "reactions": [{"equation": "N–H* + Si(nPr)(OMe)₃ → N–Si(nPr)(OMe)₂* + MeOH", "vibrations": "calculated", "over_its_transition_state_from_the_bound_molecule": {"log10_prefactor_per_second_at_250_C": 10.9, "arrhenius_activation_energy_eV_at_250_C": {"r²SCAN+rVV10": 1.3, "rev-vdW-DF2": 1.22, "optB88-vdW": 1.28, "HSE06-D3(BJ)": 1.31, "ωB97M-V": 1.42}, "log10_rate_constant_per_second": {"r²SCAN+rVV10": [-4.6, -1.6, 0.4, 1.8], "rev-vdW-DF2": [-3.6, -0.8, 1.0, 2.4], "optB88-vdW": [-4.3, -1.4, 0.6, 2.0], "HSE06-D3(BJ)": [-4.7, -1.7, 0.3, 1.8], "ωB97M-V": [-6.0, -2.7, -0.6, 1.0], "spread": [2.4, 1.9, 1.6, 1.4]}}, "log10_reverse_rate_constant_per_second": {"r²SCAN+rVV10": [-2.5, 0.0, 1.6, 2.8], "rev-vdW-DF2": [-1.5, 0.7, 2.2, 3.3], "optB88-vdW": [-2.0, 0.3, 1.9, 3.0], "HSE06-D3(BJ)": [-3.7, -1.1, 0.7, 2.0], "ωB97M-V": [-3.7, -1.0, 0.8, 2.1], "spread": [2.2, 1.8, 1.5, 1.3]}, "desorption_of_its_by_product": {"log10_prefactor_per_second_at_250_C": 15.5, "arrhenius_activation_energy_eV_at_250_C": {"r²SCAN+rVV10": 0.42, "rev-vdW-DF2": 0.37, "optB88-vdW": 0.48, "HSE06-D3(BJ)": 0.39, "ωB97M-V": 0.44}, "log10_rate_constant_per_second": {"r²SCAN+rVV10": [10.5, 11.4, 12.1, 12.5], "rev-vdW-DF2": [11.1, 11.9, 12.5, 12.9], "optB88-vdW": [9.8, 10.9, 11.6, 12.1], "HSE06-D3(BJ)": [10.8, 11.7, 12.3, 12.7], "ωB97M-V": [10.2, 11.3, 11.9, 12.4], "spread": [1.3, 1.0, 0.9, 0.8]}}, "log10_chance_that_a_colliding_molecule_reacts_before_it_leaves": {"r²SCAN+rVV10": [-14.6, -13.5, -12.7, -12.1], "rev-vdW-DF2": [-14.9, -13.7, -12.9, -12.3], "optB88-vdW": [-12.1, -11.5, -11.0, -10.7], "HSE06-D3(BJ)": [-14.0, -13.0, -12.3, -11.7], "ωB97M-V": [-14.8, -13.6, -12.8, -12.2], "spread": [2.8, 2.2, 1.9, 1.6]}, "log10_rate_per_site_per_second": {"r²SCAN+rVV10": [-10.3, -9.2, -8.5, -7.9], "rev-vdW-DF2": [-10.6, -9.5, -8.7, -8.1], "optB88-vdW": [-7.8, -7.2, -6.8, -6.5], "HSE06-D3(BJ)": [-9.7, -8.7, -8.0, -7.5], "ωB97M-V": [-10.5, -9.4, -8.6, -8.0], "spread": [2.8, 2.3, 1.9, 1.6]}}]}, "run_times": ["placing of the adsorbate's starts, by geometry alone: 6 s on 4 vCPUs (AMD EPYC).", "relaxations with a learned potential, and not DFT, 2 runs (131 atoms): 2 to 65 s each on one shared H100.", "anneals by molecular dynamics, and relaxations with a learned potential, and not DFT, 2 runs (125 to 131 atoms): 36 to 52 s each on one shared H100.", "search for poses with the learned potential PET-MAD-S 1.6.0 and D3 (131 atoms): 1,968 s on 16 vCPUs (AMD EPYC).", "r²SCAN+rVV10 relaxation, with the learned potential PET-MAD choosing the steps, 10 runs (105 to 131 atoms): 35 to 78 s each on 16 vCPUs (AMD EPYC).", "r²SCAN+rVV10 single point, with a search for lower electronic states, 8 runs (105 to 131 atoms): 37 to 72 s each on 16 vCPUs (AMD EPYC, Intel Xeon).", "r²SCAN+rVV10 relaxation of a molecule in the DFT code, with the learned potential PET-MAD choosing the steps, 2 runs (6 to 26 atoms): 22 to 47 s each on 8 vCPUs (AMD EPYC).", "r²SCAN+rVV10 single point of a molecule in the DFT code, with a search for lower electronic states, 2 runs (6 to 26 atoms): 23 to 46 s each on 8 vCPUs (AMD EPYC).", "search for the step's paths with the learned potential PET-MAD and D3(BJ) (131 atoms): 7,685 s on 16 vCPUs (AMD EPYC).", "first guesses at the step's saddles with the learned potential PET-MAD and D3(BJ) (131 atoms): 503 s on 16 vCPUs (AMD EPYC).", "searches for saddles and their ends with a learned potential, and not DFT, 3 runs (131 atoms): 39 to 345 s each on one shared H100.", "turning groups about their bonds, with no energies: 3 s on 4 vCPUs (AMD EPYC).", "checks of the proposed structures with the learned potential PET-MAD and D3(BJ) (131 atoms): 2,059 s on 8 vCPUs (AMD EPYC).", "r²SCAN+rVV10 search for saddles and their ends in the DFT code, with the learned potential PET-MAD choosing the steps, 2 runs (131 atoms): 889 to 1,421 s each on 16 vCPUs (AMD EPYC, Intel Xeon).", "rev-vdW-DF2 single point of a molecule in the DFT code, with a search for lower electronic states, 2 runs (6 to 26 atoms): 16 to 29 s each on 8 vCPUs (AMD EPYC).", "optB88-vdW single point of a molecule in the DFT code, with a search for lower electronic states, 2 runs (6 to 26 atoms): 16 to 28 s each on 8 vCPUs (AMD EPYC).", "HSE06-D3(BJ) single point of a molecule in the DFT code, with a search for lower electronic states (26 atoms): 13 s on one H200.", "ωB97M-V single point of a molecule in the DFT code, with a search for lower electronic states (26 atoms): 20 s on one H200.", "HSE06-D3(BJ) single point of a molecule in the DFT code, with a search for lower electronic states (6 atoms): 17 s on 8 vCPUs (AMD EPYC).", "ωB97M-V single point of a molecule in the DFT code, with a search for lower electronic states (6 atoms): 42 s on 8 vCPUs (AMD EPYC).", "rev-vdW-DF2 single point, with a search for lower electronic states, 2 runs (105 to 131 atoms): 30 to 32 s each on 16 vCPUs (AMD EPYC).", "optB88-vdW single point, with a search for lower electronic states, 2 runs (105 to 131 atoms): 34 to 48 s each on 16 vCPUs (AMD EPYC).", "HSE06-D3(BJ) single point, with a search for lower electronic states, 2 runs (105 to 131 atoms): 16 to 18 s each on one H200.", "ωB97M-V single point, with a search for lower electronic states, 2 runs (105 to 131 atoms): 25 s each on one H200.", "rev-vdW-DF2 single points on 4 structures in the DFT code, with a search for lower electronic states (131 atoms): 148 s on 16 vCPUs (AMD EPYC).", "optB88-vdW single points on 4 structures in the DFT code, with a search for lower electronic states (131 atoms): 179 s on 16 vCPUs (AMD EPYC).", "HSE06-D3(BJ) single points on 4 structures in the DFT code, with a search for lower electronic states (131 atoms): 50 s on one H200.", "ωB97M-V single points on 4 structures in the DFT code, with a search for lower electronic states (131 atoms): 98 s on one H200.", "r²SCAN+rVV10 force constants by finite differences in the DFT code, 13 runs (105 to 131 atoms): 102 to 740 s each on 16 vCPUs (AMD EPYC).", "r²SCAN+rVV10 force constants by finite differences in the DFT code, 2 runs (6 to 26 atoms): 91 to 1,872 s each on 8 vCPUs (AMD EPYC)."]}